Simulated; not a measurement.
{"material": "amorphous Si₉₂Ge₈ oxide", "nominal_atomic_percent": {"Ge": 2.67, "O": 66.67, "Si": 30.67}, "how_its_cells_were_made": "The learned potential PET-MAD-S 1.6 cooled 6 melts of about 100 atoms (starting temperature 4200 to 4500 K) at 93 to 99 K/ps, with its pressure corrected to DFT's, to 45% of their starting temperature, and then to 300 K in a few ps. VASP, in r²SCAN+rVV10 without spin, then relaxed each glass's atoms and volume at 0 K. Springs kept the hot anions from pairing. So fast a quench leaves more disorder than a real glass has, and the composition may really crystallise or unmix.", "cell": "Number 5 of 6. One cell's values scatter about the glass's.", "atoms_in_the_cell": {"Ge": 2, "O": 66, "Si": 31}, "structure": {"method": "A learned potential's quench, last relaxed in r²SCAN+rVV10 by our DFT code.", "cubic_cell_side_angstrom": 11.461, "positions_angstrom": {"Ge": [[3.71, 8.78, 1.76], [7.76, 2.2, 5.57]], "O": [[7.82, 8.97, 9.26], [9.25, 5.05, 11.18], [9.24, 0.56, 1.65], [7.63, 3.07, 7.25], [4.12, 1.37, 9.2], [9.57, 4.57, 8.57], [9.5, 7.58, 10.88], [3.23, 5.0, 6.16], [0.67, 5.69, 6.54], [1.18, 9.9, 3.28], [11.04, 1.49, 8.36], [4.67, 7.6, 0.96], [1.67, 2.9, 8.22], [7.95, 6.21, 4.24], [6.74, 1.3, 1.43], [4.96, 5.75, 10.66], [1.0, 10.25, 7.87], [2.58, 7.22, 7.32], [8.32, 5.55, 6.63], [7.94, 9.03, 5.11], [4.42, 10.36, 1.34], [3.31, 10.79, 10.4], [1.39, 4.28, 4.44], [8.65, 6.53, 1.8], [2.64, 3.18, 10.58], [4.76, 1.35, 3.15], [5.82, 3.59, 3.97], [8.8, 0.41, 8.81], [9.05, 1.16, 6.19], [6.09, 8.67, 7.32], [7.86, 1.38, 3.87], [2.41, 10.15, 5.52], [8.89, 10.08, 11.36], [11.14, 10.2, 1.19], [11.4, 8.05, 7.17], [1.44, 7.79, 4.99], [5.01, 3.48, 1.55], [6.16, 5.67, 2.36], [6.73, 8.1, 2.91], [5.27, 3.4, 10.01], [11.38, 3.15, 6.28], [3.74, 4.97, 3.47], [0.18, 4.16, 10.15], [1.45, 0.95, 6.53], [4.71, 5.45, 8.11], [3.46, 10.91, 7.67], [5.37, 8.2, 9.88], [2.02, 0.01, 1.2], [7.09, 6.9, 11.36], [8.37, 3.63, 4.76], [2.29, 5.23, 8.9], [9.95, 10.31, 6.98], [7.33, 10.83, 6.96], [7.42, 10.52, 2.74], [10.47, 9.33, 9.32], [5.63, 10.6, 9.13], [9.45, 2.63, 10.23], [3.47, 8.61, 3.48], [10.34, 5.19, 4.81], [3.56, 2.75, 4.96], [5.76, 9.88, 4.84], [7.06, 5.02, 8.99], [2.09, 8.89, 1.06], [6.01, 1.69, 5.66], [4.25, 1.39, 0.37], [10.63, 0.47, 10.79]], "Si": [[5.29, 1.89, 1.72], [0.18, 4.55, 5.5], [1.63, 3.9, 9.48], [2.06, 10.95, 6.87], [2.98, 4.26, 4.75], [9.97, 1.26, 9.55], [3.44, 11.29, 0.46], [9.15, 8.99, 10.19], [6.98, 9.41, 3.81], [2.14, 9.1, 4.33], [0.61, 2.11, 7.3], [1.19, 10.12, 1.68], [5.04, 2.25, 4.52], [6.26, 9.12, 8.89], [7.39, 6.62, 2.82], [6.75, 9.58, 6.14], [8.74, 5.14, 5.13], [7.85, 0.62, 2.5], [8.11, 4.48, 7.84], [8.63, 6.47, 0.19], [11.05, 9.48, 7.83], [9.96, 11.1, 0.55], [5.51, 4.9, 9.4], [4.05, 2.45, 10.36], [5.17, 4.51, 2.82], [9.99, 4.15, 10.06], [3.19, 5.72, 7.62], [5.53, 7.17, 11.12], [1.15, 7.23, 6.5], [8.81, 11.43, 7.23], [4.15, 11.23, 9.06]]}}, "density": {"method": "The volume that VASP's r²SCAN+rVV10 gave after the learned potential's quench.", "known_error": "It was 4% from the measured density (root mean square) in 45 oxide glasses and dense films.", "g_per_cm3": 2.29}, "thermal_conductivity": {"method": "Calculated by the harmonic theory of Allen and Feldman, in r²SCAN+rVV10 without spin, by our plane-wave PAW DFT code. That relaxed the cell's atoms again at its volume, to 0.003 eV/Å, and found its force constants by perturbation theory, at 500 eV and Γ. They were interpolated to 4×4×4 wavevectors, with the long-ranged forces of the Born charges. A mode's diffusivity sums its couplings to the others by the heat flux, and we gave that sum's delta function a Gaussian's standard deviation of 1.5 meV, which is four spacings of the lower half of the modes. The modes have Bose–Einstein statistics, and the structure is frozen at every temperature. Anharmonicity, the long free paths of sound waves, any electrons' heat and a film's interfaces are left out.", "known_error": "It usually reads low, and it failed its check on films. For about 55 bulk oxide glasses at room temperature, it gave a median 0.8 of the measured value, and 0.65 to 1.1 for eight in ten. About a quarter of those were measured as diffusivities, which we multiplied by our own heat capacities. For 19 oxide and nitride films the median was 0.8 too, but that range was 0.5 to 1.6, and it predicted the changes between one laboratory's films no better than assuming none. In–Zn and In–Ga–Zn oxides read 0.45 to 0.75, and no oxide of Hf or Zr could be checked. Other temperatures are nearly unchecked, and the cold values can be much lower still, as Si₃N₄'s was at 100 K.", "at_300_k_w_per_m_k": 0.866, "along_x_y_and_z_at_300_k_w_per_m_k": [0.836, 0.835, 0.927], "by_temperature_w_per_m_k": {"100 K": 0.437, "150 K": 0.603, "200 K": 0.719, "250 K": 0.803, "300 K": 0.866, "400 K": 0.953, "500 K": 1.01, "600 K": 1.04}}, "dielectric_response": {"method": "Perturbation theory in r²SCAN+rVV10 by our DFT code, on a shifted 2×2×2 mesh, with the ions' part from the harmonic modes at Γ. One soft mode can dominate that part in a cell.", "known_error": "These weren't themselves checked against measurements. In 356 oxide cells both constants were a median 2% above those of a method in VASP, whose static constant erred by about 25% against measured oxides. That one was 1.6 to 1.8 times too high for five of nine films with much La or Zr, and only 0.4 to 0.6 of the four highest measured constants, those of Nb₂O₅, SrTa₂O₆, LaLuO₃ and a bismuth borate.", "electronic_dielectric_constant": 2.15, "static_dielectric_constant": 3.88, "mean_born_charges_e": {"Ge": 3.31, "O": -1.59, "Si": 3.17}}, "run_times": ["r²SCAN+rVV10 relaxation, perturbation theory with a field and Allen–Feldman sums in our DFT code (99 atoms): 447 s on 16 vCPUs (AMD EPYC)."]}